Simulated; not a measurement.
{"material": "amorphous Zr₀.₉Al₀.₁O₁.₉₅ on AlGaAs₂", "family": "amorphous insulators on silicon, germanium and other cubic channels", "design": {"channel": "AlGaAs2", "host": "Zr", "guest": "Al", "share": 0.1, "nitrogen": 0}, "what": "one periodic stack of amorphous Zr₀.₉Al₀.₁O₁.₉₅ and AlGaAs₂(001), with two interfaces", "formula": "Al28Ga24Zr39As40O96", "method": "A stack is periodic, with two abrupt interfaces on AlGaAs₂(001), and has no native oxide, interlayer, hydrogen or fixed charge. Both of the channel's faces end in Al and Ga. The insulator has just enough extra anions to take the electrons of the faces' cut bonds. The channel is an unstrained, ordered cell of eight atoms, and not a random alloy. The insulator was melted and quenched between the faces by the learned potential PET-MAD, with every mass set to 25 u, under restraints that keep the channel whole, its back bonds free of anions, the anions apart and the film unpolarised. Then r²SCAN relaxed it for up to about eight steps at one k-point, with the channel's inner planes held, and lined up the two sides by the potentials at their atoms. The insulator's edges are medians over 6 cells of the glass alone, which PET-MAD quenched and r²SCAN relaxed. They are from PBE0 with 1/ε∞ of exact exchange, in one snapshot of PET-MAD's zero-point and 300 K vibrations. The channel's edges are HSE06's at r²SCAN's lattice, with the valence edge raised as spin–orbit coupling raises r²SCAN's. The code is our DFT code, but for the channel's lattice and spin–orbit shift and the glass's ε∞, which are VASP's.", "check_against_measurements": {"summary": "This method failed its check, against internal photoemission from one group on 12 channels and photoemission from seven groups on silicon. Between channels, a change in the insulator's conduction edge over the channel's valence edge was 0.68 eV off (root mean square), where 0.5 was allowed and predicting no change gives 0.70. A change of insulator was 0.69 eV off for electrons, against 0.64, and 0.87 for holes, against 0.92. Without silica, both were about twice as far off as predicting no change. Against internal photoemission, the conduction edges of insulators other than silica lay 0.5 eV too low on silicon, on average, and 0.5 eV too high on germanium. Barriers for holes were 0.7 eV too high on average, and Al₂O₃'s and HfO₂'s on silicon 0.9 to 2.3 eV too high. Nine of the alloy channels weren't compared, SiGe among them. The channel's gap, which the barrier for electrons subtracts, is unchecked, as are the density, the permittivity and the bonds.", "properties": {}}, "caveats": ["The potential feels no long-range field, and it sets where the ions near the interface end up, and so the interface's dipole. Melting eight pairs again in r²SCAN moved their mean barriers by up to 0.7 eV, and the standard errors leave that out.", "A stack has a gap if r²SCAN gives it over 0.3 eV at its one k-point. The others are averaged in, and the mean is unsound if they are the majority.", "By our own rule, a cell is partly crystallised if its cations' strongest Bragg peak is over half a perfect crystal's. Glassy ones have 0.15 to 0.4 of it, and some lie between.", "The hybrid's gaps of these glasses can miss those of real films by about 2 eV either way. Silica's is 9.9 eV against a measured 8.9 (Afanas'ev and Stesmans, 2000)."], "this_stack": {"electron_barrier_ev": 0.883, "hole_barrier_ev": 3.027, "r2scan_gap_at_one_k_point_ev": 1.789}, "mean_of_all_stacks": {"electron_barrier_ev": 0.97, "hole_barrier_ev": 2.939, "percent_with_a_gap": 100.0}, "partly_crystallised": false, "strongest_bragg_peak_of_the_cations": 0.318, "mean_atom_of_the_channel_faces": {"bonds_to_insulator_anions": 2.188, "bonds_to_insulator_cations": 0.062, "bonds_along_the_face": 0.0, "share_with_under_four_bonds": 0.0}, "largest_force_left_ev_angstrom": 0.065, "quench_ps": 13.8, "structure_from_learned_potential": {"lattice_angstrom": [[11.347, 0.0, 0.0], [0.0, 11.347, 0.0], [0.0, 0.0, 29.655]], "sites_fractional": [["Al", 0.0258, 0.0316, 0.4831], ["Ga", 0.2373, 0.2372, 0.4709], ["Al", 0.021, 0.4968, 0.4911], ["Ga", 0.2187, 0.7188, 0.4841], ["Al", 0.5099, 0.9838, 0.4854], ["Ga", 0.7742, 0.3156, 0.4839], ["Al", 0.541, 0.5395, 0.4722], ["Ga", 0.7693, 0.7166, 0.4822], ["As", 0.1225, 0.38, 0.4303], ["As", 0.3838, 0.1123, 0.432], ["As", 0.1184, 0.8769, 0.4327], ["As", 0.3766, 0.6358, 0.4324], ["As", 0.6305, 0.3839, 0.427], ["As", 0.8734, 0.1409, 0.4403], ["As", 0.6402, 0.8665, 0.4371], ["As", 0.8905, 0.6101, 0.4292], ["Al", 0.9975, 0.2518, 0.3845], ["Ga", 0.2474, 0.9962, 0.3839], ["Al", 0.9987, 0.7509, 0.3838], ["Ga", 0.2538, 0.5021, 0.3837], ["Al", 0.5007, 0.2469, 0.3833], ["Ga", 0.7537, 0.0036, 0.3877], ["Al", 0.5048, 0.7574, 0.3842], ["Ga", 0.7578, 0.5071, 0.3805], ["As", 0.1246, 0.125, 0.3348], ["As", 0.3754, 0.375, 0.3348], ["As", 0.1246, 0.625, 0.3348], ["As", 0.3754, 0.875, 0.3348], ["As", 0.6246, 0.125, 0.3348], ["As", 0.8754, 0.375, 0.3348], ["As", 0.6246, 0.625, 0.3348], ["As", 0.8754, 0.875, 0.3348], ["Al", 0.0, 0.0, 0.287], ["Ga", 0.25, 0.25, 0.287], ["Al", 0.0, 0.5, 0.287], ["Ga", 0.25, 0.75, 0.287], ["Al", 0.5, 0.0, 0.287], ["Ga", 0.75, 0.25, 0.287], ["Al", 0.5, 0.5, 0.287], ["Ga", 0.75, 0.75, 0.287], ["As", 0.1246, 0.375, 0.2392], ["As", 0.3754, 0.125, 0.2392], ["As", 0.1246, 0.875, 0.2392], ["As", 0.3754, 0.625, 0.2392], ["As", 0.6246, 0.375, 0.2392], ["As", 0.8754, 0.125, 0.2392], ["As", 0.6246, 0.875, 0.2392], ["As", 0.8754, 0.625, 0.2392], ["Al", 0.0, 0.25, 0.1913], ["Ga", 0.25, 0.0, 0.1913], ["Al", 0.0, 0.75, 0.1913], ["Ga", 0.25, 0.5, 0.1913], ["Al", 0.5, 0.25, 0.1913], ["Ga", 0.75, 0.0, 0.1913], ["Al", 0.5, 0.75, 0.1913], ["Ga", 0.75, 0.5, 0.1913], ["As", 0.1246, 0.125, 0.1435], ["As", 0.3754, 0.375, 0.1435], ["As", 0.1246, 0.625, 0.1435], ["As", 0.3754, 0.875, 0.1435], ["As", 0.6246, 0.125, 0.1435], ["As", 0.8754, 0.375, 0.1435], ["As", 0.6246, 0.625, 0.1435], ["As", 0.8754, 0.875, 0.1435], ["Al", 0.0063, 0.9973, 0.0937], ["Ga", 0.2518, 0.2487, 0.0938], ["Al", 0.0008, 0.5001, 0.0945], ["Ga", 0.2446, 0.756, 0.0952], ["Al", 0.504, 0.9989, 0.0954], ["Ga", 0.75, 0.2474, 0.0955], ["Al", 0.5017, 0.5007, 0.0943], ["Ga", 0.7505, 0.7436, 0.0942], ["As", 0.1257, 0.3758, 0.0456], ["As", 0.3863, 0.1263, 0.0465], ["As", 0.1238, 0.8721, 0.0419], ["As", 0.375, 0.6333, 0.0493], ["As", 0.6306, 0.3749, 0.0463], ["As", 0.8756, 0.1216, 0.0478], ["As", 0.6221, 0.8672, 0.0468], ["As", 0.8799, 0.6244, 0.0441], ["Al", 0.9888, 0.2558, 0.9994], ["Ga", 0.2838, 0.9767, 0.0019], ["Al", 0.9907, 0.7453, 0.987], ["Ga", 0.2255, 0.5378, 0.0049], ["Al", 0.5065, 0.2561, 0.9967], ["Ga", 0.7779, 0.9641, 0.0048], ["Al", 0.482, 0.7601, 0.9961], ["Ga", 0.7851, 0.4677, 0.9999], ["O", 0.3908, 0.864, 0.9689], ["O", 0.8909, 0.3543, 0.9721], ["O", 0.9925, 0.3981, 0.6316], ["O", 0.51, 0.966, 0.7147], ["O", 0.9271, 0.6221, 0.6665], ["O", 0.5521, 0.1034, 0.5194], ["O", 0.6426, 0.5272, 0.7959], ["Zr", 0.0216, 0.7714, 0.5528], ["O", 0.7396, 0.3034, 0.6662], ["O", 0.4082, 0.4137, 0.6774], ["O", 1.0, 0.2563, 0.8708], ["Zr", 0.6174, 0.6658, 0.7501], ["Al", 0.9444, 0.3848, 0.5693], ["O", 0.3638, 0.7567, 0.6428], ["O", 0.1044, 0.0995, 0.6094], ["O", 0.8583, 0.756, 0.5317], ["Zr", 0.1349, 0.3637, 0.8417], ["O", 0.0035, 0.9756, 0.5388], ["O", 0.7311, 0.9734, 0.9437], ["O", 0.1047, 0.6363, 0.9808], ["Zr", 0.3206, 0.4385, 0.7385], ["Zr", 0.8604, 0.797, 0.7817], ["Zr", 0.2608, 0.4571, 0.565], ["Zr", 0.0923, 0.246, 0.6518], ["O", 0.4958, 0.0078, 0.8899], ["O", 0.3733, 0.1405, 0.7692], ["O", 0.5556, 0.6646, 0.9601], ["Zr", 0.5555, 0.8524, 0.8378], ["O", 0.1172, 0.0003, 0.7827], ["Zr", 0.5754, 0.3654, 0.8247], ["O", 0.2475, 0.2228, 0.691], ["O", 0.7264, 0.5263, 0.7173], ["O", 0.7058, 0.7563, 0.8856], ["O", 0.2364, 0.9657, 0.7103], ["O", 0.2993, 0.6263, 0.5368], ["O", 0.4291, 0.3854, 0.5891], ["Zr", 0.3836, 0.2597, 0.6417], ["Zr", 0.6322, 0.6033, 0.9088], ["Zr", 0.3968, 0.1194, 0.8369], ["O", 0.798, 0.4518, 0.591], ["Al", 0.3688, 0.9204, 0.9109], ["Zr", 0.3689, 0.7666, 0.5713], ["Zr", 0.1206, 0.5929, 0.6558], ["O", 0.4015, 0.0834, 0.6446], ["O", 0.5442, 0.2066, 0.5993], ["O", 0.0603, 0.1698, 0.9607], ["O", 0.5104, 0.6463, 0.5874], ["Al", 0.0549, 0.3776, 0.7433], ["O", 0.6532, 0.6101, 0.5064], ["Zr", 0.6617, 0.9007, 0.6824], ["Zr", 0.1249, 0.8997, 0.8392], ["O", 0.4678, 0.3705, 0.771], ["Zr", 0.8441, 0.1995, 0.7191], ["O", 0.1844, 0.7461, 0.8722], ["O", 0.3083, 0.3346, 0.5143], ["O", 0.6981, 0.309, 0.7571], ["O", 0.7678, 0.9885, 0.8604], ["O", 0.6853, 0.8061, 0.7922], ["Zr", 0.9161, 0.0328, 0.6032], ["Zr", 0.8727, 0.3747, 0.9007], ["Al", 0.1435, 0.8607, 0.7373], ["O", 0.5644, 0.7392, 0.6888], ["O", 0.9968, 0.4141, 0.7976], ["O", 0.7859, 0.2094, 0.8926], ["O", 0.1503, 0.1171, 0.5005], ["O", 0.5927, 0.1776, 0.9595], ["Zr", 0.8476, 0.8554, 0.9051], ["O", 0.8178, 0.9213, 0.6488], ["Zr", 0.8273, 0.4736, 0.6605], ["O", 0.0851, 0.4347, 0.5444], ["O", 0.947, 0.8381, 0.8397], ["O", 0.3223, 0.9317, 0.5985], ["Zr", 0.6173, 0.5103, 0.5673], ["O", 0.7766, 0.7792, 0.7152], ["Zr", 0.4937, 0.0314, 0.5835], ["O", 0.2766, 0.9821, 0.8632], ["O", 0.1983, 0.3374, 0.7738], ["Zr", 0.4596, 0.6033, 0.6545], ["Zr", 0.8915, 0.1177, 0.8475], ["Zr", 0.4741, 0.2741, 0.5351], ["O", 0.767, 0.4042, 0.8461], ["O", 0.0054, 0.8685, 0.6145], ["O", 0.904, 0.3905, 0.7202], ["O", 0.1426, 0.4577, 0.7035], ["O", 0.8727, 0.6297, 0.7836], ["O", 0.8876, 0.8626, 0.977], ["Zr", 0.9351, 0.7988, 0.6743], ["Zr", 0.3641, 0.4107, 0.9099], ["O", 0.4184, 0.7897, 0.8768], ["Zr", 0.3764, 0.9252, 0.6708], ["O", 0.0444, 0.2235, 0.7243], ["O", 0.2041, 0.7949, 0.7876], ["O", 0.2442, 0.5166, 0.8563], ["O", 0.4991, 0.9837, 0.8027], ["Zr", 0.5868, 0.3921, 0.7086], ["O", 0.2852, 0.5817, 0.769], ["O", 0.2693, 0.0311, 0.9424], ["O", 0.6683, 0.3197, 0.5382], ["O", 0.7559, 0.5019, 0.9362], ["O", 0.4214, 0.3543, 0.9667], ["O", 0.5179, 0.4917, 0.8785], ["O", 0.4614, 0.891, 0.5312], ["O", 0.4897, 0.5557, 0.7228], ["O", 0.9825, 0.865, 0.7365], ["O", 0.5844, 0.1807, 0.8197], ["Zr", 0.8156, 0.4626, 0.7798], ["O", 0.4782, 0.7203, 0.7977], ["O", 0.2034, 0.8361, 0.5365], ["O", 0.2215, 0.3174, 0.6121], ["O", 0.9023, 0.2321, 0.5748], ["O", 0.0182, 0.4783, 0.8889], ["O", 0.6149, 0.4946, 0.6411], ["O", 0.0755, 0.646, 0.4997], ["O", 0.4322, 0.2845, 0.8637], ["Zr", 0.2007, 0.0268, 0.5607], ["O", 0.7176, 0.0627, 0.7201], ["Zr", 0.3114, 0.6796, 0.823], ["O", 0.8802, 0.1501, 0.7842], ["Zr", 0.1211, 0.612, 0.9108], ["Zr", 0.5599, 0.1164, 0.7509], ["O", 0.2099, 0.1848, 0.8329], ["O", 0.0255, 0.0204, 0.8801], ["O", 0.8915, 0.4122, 0.5089], ["Zr", 0.2007, 0.143, 0.7551], ["Zr", 0.6504, 0.095, 0.9077], ["O", 0.2811, 0.5554, 0.6274], ["O", 0.5559, 0.9121, 0.6274], ["O", 0.9735, 0.7273, 0.9236], ["O", 0.2149, 0.3096, 0.9043], ["O", 0.1233, 0.7466, 0.6906], ["O", 0.2685, 0.5384, 0.9433], ["O", 0.5, 0.4563, 0.5186], ["O", 0.0685, 0.6449, 0.595], ["Zr", 0.731, 0.2409, 0.5982], ["O", 0.347, 0.1343, 0.5582], ["Zr", 0.1528, 0.1381, 0.9079], ["O", 0.9228, 0.1429, 0.6599], ["O", 0.5206, 0.2266, 0.6989], ["O", 0.7435, 0.0708, 0.5898]]}, "structure_after_r2scan": {"lattice_angstrom": [[11.347, 0.0, 0.0], [0.0, 11.347, 0.0], [0.0, 0.0, 29.655]], "sites_fractional": [["Al", 0.0234, 0.0307, 0.4827], ["Ga", 0.2359, 0.2354, 0.4705], ["Al", 0.0155, 0.4976, 0.4906], ["Ga", 0.2137, 0.7189, 0.4837], ["Al", 0.5047, 0.9836, 0.4848], ["Ga", 0.7713, 0.3152, 0.4841], ["Al", 0.5378, 0.5372, 0.4719], ["Ga", 0.7636, 0.7188, 0.4819], ["As", 0.1212, 0.3795, 0.4308], ["As", 0.3818, 0.1117, 0.4317], ["As", 0.1175, 0.8762, 0.4328], ["As", 0.3738, 0.6354, 0.4328], ["As", 0.6298, 0.3832, 0.427], ["As", 0.8711, 0.1413, 0.4407], ["As", 0.6375, 0.8673, 0.4372], ["As", 0.8865, 0.6112, 0.4296], ["Al", 0.9967, 0.2512, 0.3845], ["Ga", 0.2463, 0.9952, 0.3833], ["Al", 0.9976, 0.75, 0.3836], ["Ga", 0.2529, 0.5011, 0.3835], ["Al", 0.5, 0.2466, 0.3834], ["Ga", 0.7528, 0.0032, 0.3872], ["Al", 0.5033, 0.7562, 0.3843], ["Ga", 0.7568, 0.5059, 0.3802], ["As", 0.1246, 0.125, 0.3348], ["As", 0.3754, 0.375, 0.3348], ["As", 0.1246, 0.625, 0.3348], ["As", 0.3754, 0.875, 0.3348], ["As", 0.6246, 0.125, 0.3348], ["As", 0.8754, 0.375, 0.3348], ["As", 0.6246, 0.625, 0.3348], ["As", 0.8754, 0.875, 0.3348], ["Al", 0.0, 0.0, 0.287], ["Ga", 0.25, 0.25, 0.287], ["Al", 0.0, 0.5, 0.287], ["Ga", 0.25, 0.75, 0.287], ["Al", 0.5, 0.0, 0.287], ["Ga", 0.75, 0.25, 0.287], ["Al", 0.5, 0.5, 0.287], ["Ga", 0.75, 0.75, 0.287], ["As", 0.1246, 0.375, 0.2392], ["As", 0.3754, 0.125, 0.2392], ["As", 0.1246, 0.875, 0.2392], ["As", 0.3754, 0.625, 0.2392], ["As", 0.6246, 0.375, 0.2392], ["As", 0.8754, 0.125, 0.2392], ["As", 0.6246, 0.875, 0.2392], ["As", 0.8754, 0.625, 0.2392], ["Al", 0.0, 0.25, 0.1913], ["Ga", 0.25, 0.0, 0.1913], ["Al", 0.0, 0.75, 0.1913], ["Ga", 0.25, 0.5, 0.1913], ["Al", 0.5, 0.25, 0.1913], ["Ga", 0.75, 0.0, 0.1913], ["Al", 0.5, 0.75, 0.1913], ["Ga", 0.75, 0.5, 0.1913], ["As", 0.1246, 0.125, 0.1435], ["As", 0.3754, 0.375, 0.1435], ["As", 0.1246, 0.625, 0.1435], ["As", 0.3754, 0.875, 0.1435], ["As", 0.6246, 0.125, 0.1435], ["As", 0.8754, 0.375, 0.1435], ["As", 0.6246, 0.625, 0.1435], ["As", 0.8754, 0.875, 0.1435], ["Al", 0.0053, 0.9977, 0.0937], ["Ga", 0.2508, 0.249, 0.0942], ["Al", 0.0, 0.5, 0.0942], ["Ga", 0.244, 0.7557, 0.0953], ["Al", 0.5032, 0.9991, 0.0952], ["Ga", 0.749, 0.2477, 0.0957], ["Al", 0.5012, 0.5004, 0.0943], ["Ga", 0.7495, 0.744, 0.0945], ["As", 0.1231, 0.3738, 0.0452], ["As", 0.3829, 0.1256, 0.0465], ["As", 0.1213, 0.8703, 0.0417], ["As", 0.372, 0.6311, 0.0492], ["As", 0.628, 0.373, 0.046], ["As", 0.872, 0.1202, 0.0476], ["As", 0.6194, 0.8651, 0.0466], ["As", 0.8758, 0.6229, 0.0437], ["Al", 0.985, 0.2535, 0.9995], ["Ga", 0.2808, 0.9754, 0.0023], ["Al", 0.9859, 0.7432, 0.9865], ["Ga", 0.2211, 0.537, 0.0047], ["Al", 0.5023, 0.254, 0.9968], ["Ga", 0.775, 0.9624, 0.0048], ["Al", 0.4783, 0.7578, 0.9963], ["Ga", 0.7811, 0.4658, 0.9995], ["O", 0.3867, 0.862, 0.9692], ["O", 0.8865, 0.3517, 0.972], ["O", 0.9867, 0.4021, 0.6319], ["O", 0.5028, 0.9609, 0.7147], ["O", 0.918, 0.6204, 0.6674], ["O", 0.5456, 0.1025, 0.5197], ["O", 0.6331, 0.5214, 0.7953], ["Zr", 0.0162, 0.7702, 0.5525], ["O", 0.733, 0.3023, 0.6658], ["O", 0.4014, 0.4087, 0.6771], ["O", 0.9931, 0.2511, 0.8703], ["Zr", 0.6077, 0.6609, 0.7503], ["Al", 0.9384, 0.3894, 0.5694], ["O", 0.3587, 0.7537, 0.6421], ["O", 0.0982, 0.0988, 0.6094], ["O", 0.8534, 0.7578, 0.5313], ["Zr", 0.1281, 0.3586, 0.8418], ["O", 0.0008, 0.9756, 0.5387], ["O", 0.7243, 0.9694, 0.9437], ["O", 0.1008, 0.6358, 0.98], ["Zr", 0.3129, 0.4336, 0.7381], ["Zr", 0.8517, 0.793, 0.7819], ["Zr", 0.2554, 0.4549, 0.5644], ["Zr", 0.0839, 0.2458, 0.6512], ["O", 0.4886, 0.0043, 0.8894], ["O", 0.3646, 0.1358, 0.7689], ["O", 0.5495, 0.6602, 0.9602], ["Zr", 0.5483, 0.8487, 0.8378], ["O", 0.1108, 0.9957, 0.7827], ["Zr", 0.5667, 0.3618, 0.8247], ["O", 0.2387, 0.2165, 0.6898], ["O", 0.718, 0.5232, 0.7176], ["O", 0.6978, 0.7525, 0.8858], ["O", 0.2292, 0.9598, 0.7101], ["O", 0.293, 0.624, 0.5369], ["O", 0.4206, 0.3809, 0.5891], ["Zr", 0.3752, 0.2547, 0.641], ["Zr", 0.6241, 0.5989, 0.9087], ["Zr", 0.3891, 0.1151, 0.8367], ["O", 0.7946, 0.4599, 0.5908], ["Al", 0.3626, 0.9173, 0.9112], ["Zr", 0.3633, 0.7645, 0.5707], ["Zr", 0.1111, 0.5861, 0.6549], ["O", 0.3965, 0.0792, 0.645], ["O", 0.5402, 0.2035, 0.5998], ["O", 0.0548, 0.1657, 0.9607], ["O", 0.5044, 0.6432, 0.5869], ["Al", 0.0474, 0.373, 0.7435], ["O", 0.65, 0.6096, 0.5061], ["Zr", 0.6559, 0.8977, 0.6825], ["Zr", 0.1179, 0.8945, 0.839], ["O", 0.4596, 0.3653, 0.7707], ["Zr", 0.8358, 0.197, 0.7192], ["O", 0.1763, 0.7403, 0.8712], ["O", 0.3055, 0.3344, 0.5138], ["O", 0.6906, 0.3049, 0.7565], ["O", 0.7604, 0.9844, 0.8599], ["O", 0.6763, 0.8019, 0.7918], ["Zr", 0.9123, 0.0292, 0.6035], ["Zr", 0.8652, 0.3696, 0.9008], ["Al", 0.1374, 0.8535, 0.737], ["O", 0.5591, 0.734, 0.6884], ["O", 0.9892, 0.4097, 0.7977], ["O", 0.7807, 0.2039, 0.8926], ["O", 0.1496, 0.1141, 0.5002], ["O", 0.5871, 0.1755, 0.959], ["Zr", 0.8402, 0.8513, 0.9053], ["O", 0.8121, 0.9188, 0.649], ["Zr", 0.8183, 0.4732, 0.6608], ["O", 0.0799, 0.4362, 0.5444], ["O", 0.9399, 0.8346, 0.8394], ["O", 0.3181, 0.93, 0.5982], ["Zr", 0.6169, 0.5117, 0.5665], ["O", 0.7711, 0.7782, 0.7154], ["Zr", 0.4881, 0.0289, 0.5834], ["O", 0.2686, 0.9773, 0.8637], ["O", 0.1903, 0.3317, 0.7736], ["Zr", 0.4538, 0.5994, 0.6538], ["Zr", 0.8852, 0.1123, 0.8471], ["Zr", 0.4703, 0.2727, 0.5355], ["O", 0.7584, 0.3991, 0.846], ["O", 0.0005, 0.8674, 0.6148], ["O", 0.8965, 0.3879, 0.7205], ["O", 0.1355, 0.4517, 0.7035], ["O", 0.8625, 0.6254, 0.7846], ["O", 0.8851, 0.8621, 0.9762], ["Zr", 0.9293, 0.7959, 0.6745], ["Zr", 0.357, 0.4061, 0.9101], ["O", 0.4115, 0.787, 0.877], ["Zr", 0.37, 0.921, 0.6704], ["O", 0.0361, 0.2197, 0.7241], ["O", 0.1989, 0.7902, 0.7873], ["O", 0.2364, 0.5107, 0.8562], ["O", 0.4912, 0.979, 0.8025], ["Zr", 0.5789, 0.3881, 0.7083], ["O", 0.2775, 0.5757, 0.7691], ["O", 0.264, 0.0285, 0.9427], ["O", 0.6659, 0.3184, 0.5393], ["O", 0.7482, 0.4976, 0.9358], ["O", 0.417, 0.3523, 0.9668], ["O", 0.5089, 0.4885, 0.8777], ["O", 0.4564, 0.8902, 0.5308], ["O", 0.48, 0.5521, 0.7224], ["O", 0.9773, 0.8582, 0.7372], ["O", 0.5754, 0.1764, 0.8189], ["Zr", 0.8082, 0.4584, 0.7801], ["O", 0.4711, 0.7153, 0.7981], ["O", 0.1986, 0.8346, 0.5372], ["O", 0.2128, 0.3165, 0.6121], ["O", 0.8976, 0.237, 0.5758], ["O", 0.0109, 0.4727, 0.8892], ["O", 0.6093, 0.4934, 0.641], ["O", 0.0702, 0.6465, 0.4997], ["O", 0.4257, 0.2794, 0.8639], ["Zr", 0.1957, 0.0262, 0.5607], ["O", 0.7091, 0.0607, 0.7193], ["Zr", 0.3041, 0.6738, 0.823], ["O", 0.8713, 0.1467, 0.7838], ["Zr", 0.1136, 0.6071, 0.9105], ["Zr", 0.5512, 0.1121, 0.7505], ["O", 0.204, 0.1799, 0.8333], ["O", 0.0192, 0.0157, 0.8801], ["O", 0.8865, 0.4137, 0.509], ["Zr", 0.1929, 0.1367, 0.754], ["Zr", 0.6439, 0.0912, 0.9077], ["O", 0.2733, 0.5528, 0.6274], ["O", 0.5516, 0.9107, 0.6274], ["O", 0.9664, 0.7229, 0.9232], ["O", 0.2081, 0.3051, 0.9044], ["O", 0.1171, 0.7399, 0.6904], ["O", 0.2618, 0.5346, 0.943], ["O", 0.4991, 0.4542, 0.5188], ["O", 0.0573, 0.643, 0.5953], ["Zr", 0.7268, 0.2361, 0.5982], ["O", 0.341, 0.136, 0.5601], ["Zr", 0.146, 0.1332, 0.908], ["O", 0.9139, 0.1415, 0.6595], ["O", 0.5132, 0.2227, 0.6985], ["O", 0.7414, 0.0678, 0.5881]]}, "definitions": "The barrier for holes is the channel's valence edge less the insulator's, and that for electrons is the insulator's conduction edge less the channel's. By our own rule, the glass's valence edge passes over one filled level for every 20 anions, which in oxides usually puts it 0.2 to 0.7 eV under the highest, and with nitrogen can put it further. Its conduction edge passes over up to as many empty levels that are spread over fewer than ten atoms.", "run_times": ["r²SCAN and HSE06 on the channel's crystal in our DFT code (8 atoms): 41 s on 16 vCPUs (AMD EPYC).", "melt, quench and vibrations of the glass with PET-MAD, 6 runs (103 atoms): 2,084 to 2,220 s each on 4 vCPUs (AMD EPYC).", "r²SCAN relaxation of the glass in our DFT code, 6 runs (103 atoms): 127 to 911 s each on 16 vCPUs (AMD EPYC, Intel Xeon).", "levels of the glass in our DFT code, once with HSE06 and twice with dielectric-dependent PBE0, 6 runs (103 atoms): 203 to 425 s each on 16 vCPUs (AMD EPYC, Intel Xeon).", "melt and quench of the insulator on the channel with PET-MAD, 10 runs (227 atoms): 588 to 1,374 s each on 16 vCPUs (AMD EPYC, Intel Xeon).", "r²SCAN relaxation of the stack in our DFT code, 10 runs (227 atoms): 173 to 424 s each on 16 vCPUs (AMD EPYC, Intel Xeon)."]}